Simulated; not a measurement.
{"formula": "CoGa4", "space_group": "R-3m", "property": "electric field gradients and quadrupole couplings", "method": {"name": "r²SCAN", "program": "dft", "known_error": "In our tests on 74 crystals, 83 quadrupole couplings of various elements lay typically 10% from the measured ones, and within 25% four times in five, though small ones can be far off."}, "notes": ["The gradients are for atoms at rest. Vzz is the tensor's principal value of largest size. A coupling is the size of eQVzz/h, for the isotope's tabulated quadrupole moment Q (Stone, IAEA, INDC(NDS)-0833, 2021). A site's number counts its element's sites in the structure's order.", "The remaining notes are on the crystal's structure and ground state.", "r²SCAN puts the magnetic metals Cr, Fe and Co too low in energy beside many of their compounds, so one that has been made can seem unstable, most of all where that element is among its competing phases."], "caution": "Some of these results are doubtful; see the notes after them.", "structure": {"cell": {"a": 3.916, "c": 18.695}, "sites": [["Co", "3a", 0, 0, 0], ["Ga", "6c", 0, 0, 0.1285], ["Ga", "6c", 0, 0, 0.3743]], "relaxed_in": "r²SCAN", "starting_structure": "a calculated one from the Alexandria database"}, "values": {"sites": {"Co": {"Vzz_1e21_V_per_m2": 0.39, "asymmetry": 0.0, "isotope": "59Co", "quadrupole_coupling_size_MHz": 3.95, "highest_NQR_line_MHz": 0.847}, "Ga1": {"Vzz_1e21_V_per_m2": -10.5, "asymmetry": 0.0, "Vzz_axis": "along c (towards a neighbouring Co)", "isotope": "69Ga", "quadrupole_coupling_size_MHz": 43.4, "highest_NQR_line_MHz": 21.7}, "Ga2": {"Vzz_1e21_V_per_m2": 12.1, "asymmetry": 0.0, "Vzz_axis": "along c", "isotope": "69Ga", "quadrupole_coupling_size_MHz": 50.2, "highest_NQR_line_MHz": 25.1}}}, "ground_state": {"method": "r²SCAN", "program": "dft", "energy_above_hull_meV_per_atom": 82, "magnetic_order": "none"}, "notes_on_the_results": {"notes": ["By Löwdin's projections, Ga1's p orbital along the axis of Vzz holds 0.79 electrons, and the two across it 0.61 each on average; Ga2's p orbital along the axis of Vzz holds 0.52 electrons, and the two across it 0.73 each on average. These counts move charge from anions to cations, so they compare only between sites with like neighbours, and to about 0.03 electron. In our tests such counts followed large changes of a gradient, but not always those of about 10%.", "At Co, a coarser mesh of k-points may change the gradient by up to a quarter, or by 0.04 × 10²¹ V/m² where it is small.", "The remaining notes are on the crystal's structure and ground state.", "Another structure of this formula, one built by analogy with a form of MnGa₄, in space group Im-3m, lies 13 meV per atom below the crystal."]}, "run_times": {"this_property": ["r²SCAN single point with electric field gradients (5 atoms, 5,324 k-points): 14 s on 16 vCPUs (AMD EPYC).", "r²SCAN single point with electric field gradients (5 atoms, 2,560 k-points): 20 s on 4 vCPUs (AMD EPYC).", "r²SCAN single point (5 atoms, 1,323 k-points): 15 s on 4 vCPUs (AMD EPYC).", "Together these used 6.1 vCPU-minutes."]}}